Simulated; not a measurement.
{"formula": "GdCoSi", "space_group": "P4/nmm", "property": "Mössbauer parameters", "of": {"nucleus": "155Gd"}, "method": {"name": "r²SCAN", "program": "dft", "known_error": "In our tests its isomer shifts missed 17 measured ones by 0.02 mm/s on average, of a range of 0.7."}, "notes": ["The parameters are for atoms at rest. Velocities are for the γ ray of 86.5 keV. The coupling is eQVzz, for the ground level's tabulated quadrupole moment Q of +1270 mb (Stone, IAEA, INDC(NDS)-0833, 2021).", "The isomer shift is against a source in SmPd₃, from the density at the nucleus by a straight line that is fitted to the measured shifts of 17 sites. Thirteen of those sites are in closely related silicides, and none is in an oxide. In our tests on three metals, Vzz was 0.4 to 1.6 times the measured one.", "Spin–orbit coupling is left out, which can move the gradients at and beside Gd. In our tests it moved some heavy elements' by next to nothing, and Bi's in Bi₂Se₃ by over half.", "The gradients are those of the magnetic state, whose order, uneven filling of the orbitals or slight distortion can give a site a gradient or an asymmetry that the structure's symmetry forbids.", "The remaining notes are on the crystal's structure and ground state.", "r²SCAN can choose the wrong magnetic order in a metal."], "values": {"sites": {"Gd": {"isomer_shift_mm_per_s": 0.37, "quadrupole_coupling_mm_per_s": 0.85, "Vzz_1e21_V_per_m2": 1.93, "asymmetry": 0, "Vzz_axis": "along c"}}}, "structure": {"origin_choice": 2, "cell": {"a": 3.897, "c": 6.926}, "sites": [["Gd", "2c", 0.25, 0.25, 0.3276], ["Co", "2a", 0.75, 0.25, 0], ["Si", "2c", 0.25, 0.25, 0.8231]], "relaxed_in": "r²SCAN", "starting_structure": "a calculated one from the Materials Project"}, "ground_state": {"method": "r²SCAN", "program": "dft", "energy_above_hull_meV_per_atom": 0, "magnetic_order": "antiferromagnetic"}, "notes_on_the_results": {"notes": ["No hyperfine field is given, since in our tests at Eu and Gd its contact part was 3 to 8 times the whole measured field."]}, "run_times": {"this_property": ["r²SCAN single point with electric field gradients, 2 runs (12 atoms, spin-polarised): 21 s (486 k-points) and 37 s (864 k-points) on 16 vCPUs (AMD EPYC)."]}}